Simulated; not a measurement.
{"formula": "Cu3PSe3S", "space_group": "Cm", "property": "spin–orbit splittings at the band edges", "method": {"name": "r²SCAN with spin–orbit coupling", "program": "dft", "known_error": "In our tests on 11 semiconductors with no atom heavier than tellurium, r²SCAN's split-off energies were typically 5% under the measured ones (in Carrier and Wei, arXiv:cond-mat/0403409), while its gaps are usually too narrow, and its spin splittings have had only one test against measurement (Sakano et al., arXiv:1205.3005)."}, "notes": ["The bands, and so the gap, were made self-consistent with spin–orbit coupling, with no atom moved.", "Coordinates of k are in the reciprocal axes of the conventional cell.", "The remaining notes are on the crystal's structure and ground state.", "r²SCAN puts Cu's and Ag's filled d levels too high, so such a compound's gap is typically 0.6 to 1.1 eV too narrow, and can close."], "caution": "Some of these results are doubtful; see the notes after them.", "values": {"r²SCAN_gap_without_the_coupling_eV": 0.43, "r²SCAN_gap_with_the_coupling_eV": 0.41, "valence_top_at": "near k = (0, 0.02, 0)", "conduction_bottom_at": "near k = (0, 0.99, 0)", "valence_split_off_energy_eV": 0.098, "valence_spin_splitting_meV": 9, "valence_spin_splitting_coefficient_α_eV_Å": 0.29, "conduction_spin_splitting_meV": 1, "conduction_spin_splitting_coefficient_α_eV_Å": 0.14}, "structure": {"cell": {"a": 7.631, "b": 7.695, "c": 6.525, "beta": 125.22}, "sites": [["Cu", "2a", 0, 0, 0], ["Cu", "4b", 0.0212, 0.2647, 0.5258], ["P", "2a", 0.5214, 0, 0.0083], ["Se", "2a", 0.1549, 0, 0.7592], ["Se", "4b", 0.1386, 0.2603, 0.2569], ["S", "2a", 0.6314, 0, 0.7751]], "relaxed_in": "r²SCAN", "starting_structure": "a calculated one from the Open Quantum Materials Database"}, "ground_state": {"method": "r²SCAN", "program": "dft", "energy_above_hull_meV_per_atom": 11, "magnetic_order": "none"}, "notes_on_the_results": {"notes": ["r²SCAN's gap with the coupling, 0.41 eV, is well under HSE06's with spin–orbit coupling, 1.11, which can make the spin splittings many times too large.", "Without the coupling, the valence edge at Γ has three levels within 142 meV. With it, the second pair of levels there lies 68 meV lower than the first, and the third 182 meV lower. That fits one threefold level which the crystal field has split, with a split-off energy of 98 meV, though the levels' orbitals weren't examined.", "Without the coupling, the conduction edge isn't a threefold level that lies clear of the other bands, so it gets no split-off energy.", "Spins at the valence edge: the band's two branches lie 8.9 meV apart. The edge lies 0.017 Å⁻¹ from Γ, where time reversal makes them meet, and 2.8 meV higher than the band there. Near Γ they part by 2αk, with a linear coefficient α of 0.29 eV Å along [0 1 0], 0.17 roughly along [3 0 2], and next to nothing at right angles to both. The spins mix Rashba's pattern with Dresselhaus's. Their component along any one axis makes up at most 83% of their squared length, with each direction of k weighted by its splitting squared. But the spin–orbit field that splits the branches keeps less to one axis than the spins do, since they follow it more fully along some axes than along others. The field's share, which is the largest α² over the sum of α² along α's three principal axes, is 75%, and counts as the overall share.", "Spins at the conduction edge: the band's two branches lie 1.2 meV apart. The edge lies 0.004 Å⁻¹ from the zone-boundary point k = (0, 1, 0), where time reversal makes them meet, and under 1 meV lower than the band there. Near that point they part by 2αk, with a linear coefficient α of 0.14 eV Å along [0 1 0], 0.10 roughly along [1 0 3], and next to nothing at right angles to both. The spins mix Rashba's pattern with Dresselhaus's. Their component along any one axis makes up at most 67% of their squared length, with each direction of k weighted by its splitting squared.", "The remaining notes are on the crystal's structure and ground state.", "The crystal lies 11 meV per atom above another structure of this formula, one from our own calculations in space group Pmn2_1."]}, "run_times": {"this_property": ["r²SCAN+SOC single point with band energies (8 atoms, 100 k-points, with a search for the band edges): 1.8 min on 16 vCPUs (AMD EPYC)."]}}